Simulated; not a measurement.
{"formula": "Rb2SeBr6", "space_group": "Fm-3m", "property": "spin–orbit splittings at the band edges", "method": {"name": "r²SCAN with spin–orbit coupling", "program": "dft", "known_error": "In our tests on 11 semiconductors with no atom heavier than tellurium, r²SCAN's split-off energies were typically 5% under the measured ones (in Carrier and Wei, arXiv:cond-mat/0403409), while its gaps are usually too narrow, and its spin splittings have had only one test against measurement (Sakano et al., arXiv:1205.3005)."}, "notes": ["The bands, and so the gap, were made self-consistent with spin–orbit coupling, with no atom moved.", "The crystal has an inversion, which with time reversal keeps every level twofold, so no band's spins are split.", "The remaining notes are on the crystal's structure and ground state.", "The gap of a halide in r²SCAN+rVV10 is typically 25 to 35% too narrow, by our tests."], "values": {"r²SCAN_gap_without_the_coupling_eV": 1.86, "r²SCAN_gap_with_the_coupling_eV": 1.75, "valence_top_at": "Γ", "conduction_bottom_at": "L", "valence_split_off_energy_eV": 0.27, "valence_spin_splitting_meV": 0, "valence_spin_splitting_coefficient_α_eV_Å": 0, "conduction_spin_splitting_meV": 0, "conduction_spin_splitting_coefficient_α_eV_Å": 0}, "structure": {"cell": {"a": 10.466}, "sites": [["Rb", "8c", 0.25, 0.25, 0.25], ["Se", "4a", 0, 0, 0], ["Br", "24e", 0.2464, 0, 0]], "relaxed_in": "r²SCAN+rVV10", "starting_structure": "a calculated one, made by putting other elements into a structure from the Materials Project or the Crystallography Open Database and relaxing it with the learned potential PET-OMat"}, "ground_state": {"method": "r²SCAN+rVV10", "program": "dft", "energy_above_hull_meV_per_atom": 0, "magnetic_order": "none"}, "notes_on_the_results": {"notes": ["Without the coupling, the valence edge at Γ has three levels within 1.0 meV. With it, the second pair of levels there lies under 1 meV lower than the first, and the third 266 meV lower. That fits one threefold level which the crystal field has split, with a split-off energy of 266 meV, though the levels' orbitals weren't examined.", "Without the coupling, the conduction edge isn't a threefold level that lies clear of the other bands, so it gets no split-off energy.", "The remaining notes are on the crystal's structure and ground state.", "The crystal's relaxation began in space group I4/m with 9 atoms in the primitive cell, and ended within 0.03 Å of the higher symmetry of space group Fm-3m."]}, "run_times": {"this_property": ["r²SCAN single point, 2 runs (9 atoms): 6 s (3×3×3 k-mesh) and 9 s (5×5×5 k-mesh) on 4 vCPUs (Intel Xeon).", "r²SCAN single point with band energies, 2 runs (9 atoms, 3×3×3 k-mesh): 18 s (bands at 54 k-points) and 19 s (bands at 37 k-points) on 4 vCPUs (Intel Xeon).", "r²SCAN+SOC single point with band energies (9 atoms, 3×3×3 k-mesh, with a search for the band edges over many further k-points): 4 s on 16 vCPUs (AMD EPYC).", "Together these used 4.5 vCPU-minutes."]}}